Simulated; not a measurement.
{"formula": "TaAl3", "space_group": "I4/mmm", "property": "pair of antisites", "of": {"defect": "Al and Ta on each other's sites", "charge": 0}, "method": {"name": "r²SCAN supercell, relaxed in a fixed cell", "program": "dft", "known_error": "It wasn't checked against measurement; in seven tests a larger cell changed it by up to 0.34 eV, and may change it by more where the two atoms aren't neighbours or leave their sites."}, "notes": ["Two nearby atoms of unlike elements, from among Al and Ta, were exchanged in a supercell of 64 atoms that repeats every 10.8 Å, and all atoms were relaxed in the fixed cell.", "An element's sites are numbered in the order in which the structure lists them.", "The values leave out spin–orbit coupling."], "values": {"energy_to_exchange_two_nearby_atoms_eV": 3.62}, "structure": {"cell": {"a": 3.836, "c": 8.504}, "sites": [["Ta", "2a", 0, 0, 0], ["Al", "2b", 0, 0, 0.5], ["Al", "4d", 0, 0.5, 0.25]], "relaxed_in": "r²SCAN", "starting_structure": "a measured one from the Crystallography Open Database"}, "ground_state": {"method": "r²SCAN", "program": "dft", "energy_above_hull_meV_per_atom": 0, "magnetic_order": "none"}, "notes_on_the_results": {"notes": ["The cheapest pair is Al2–Ta (2.86 Å), whose exchange takes 3.62 eV.", "The mean distance to the atoms that were nearest to each site goes from 2.81 to 2.81 Å with Ta on Al2's site and from 2.81 to 2.82 Å with Al on Ta's site.", "A learned potential (PET-OMat) gave DFT its first guesses, and found no other low minimum by pushing the atoms around this pair, leaving aside any in which it goes back. Also relaxed: Al1–Ta (2.71 Å), 0.03 eV higher."]}, "run_times": {"this_property": ["The learned potential PET-OMat, relaxations of a supercell with an antisite pair (64 atoms, 2 defect positions): 24 s on 16 vCPUs (AMD EPYC).", "r²SCAN relaxation in a fixed cell, 3 runs (64 atoms, 16 k-points): from 51 s (3 steps) to 66 s (5 steps) on 16 vCPUs (AMD EPYC), summing to 3.0 min.", "r²SCAN single point, 6 runs (64 atoms): from 52 s (16 k-points, spin-polarised) to 1.7 min (144 k-points) on 16 vCPUs (AMD EPYC), summing to 7.4 min.", "r²SCAN single point, 2 runs (4 atoms): 1 s (256 k-points) and 2 s (2,304 k-points) on 4 vCPUs (AMD EPYC).", "Together these used 2.9 vCPU-hours.", "Its runs, timed or not, include those on the perfect crystal."]}}